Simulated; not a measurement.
{"formula": "Ca2LaY", "space_group": "P4mm", "property": "Bader charges", "method": {"name": "r²SCAN, with Bader's analysis of the density", "program": "our DFT code", "known_error": "In our tests on over 100 crystals, our DFT code's and VASP's mean charges of an element differed by 0.01 e in the median, and by about 0.3 e at most, in perchlorates, where our DFT code's match a calculation with all the electrons."}, "notes": ["Sites are numbered by element in the order of the structure's list, and are given only where an element's atoms differ by 0.05 e or more.", "A Bader charge is not an oxidation state: in a salt it's usually smaller, and in an alloy it also counts how the atoms share the space.", "Our own script averages the atoms' charges, and gives any maximum of the density on a bond between two like atoms of a non-metal or metalloid to those atoms.", "Electrons between the atoms, as in an electride, count as an atom's unless the density has a maximum there.", "The remaining notes are on the crystal's structure and ground state.", "r²SCAN can give a metal moments that are too large, or that the real one lacks, and can choose the wrong order."], "structure": {"cell": {"a": 3.765, "c": 11.112}, "sites": [["Ca", "1a", 0, 0, 0], ["Ca", "1b", 0.5, 0.5, 0.27], ["La", "1a", 0, 0, 0.5296], ["Y", "1b", 0.5, 0.5, 0.752]], "relaxed_in": "r²SCAN", "starting_structure": "a calculated one from the Alexandria database"}, "values": {"mean_charges_e": {"Ca": 0.71, "La": -0.47, "Y": -0.81}, "charges_of_unlike_sites_e": {"Ca1": 0.89, "Ca2": 0.54}, "mean_basin_volumes_Å3": {"Ca": 28.3, "La": 48.1, "Y": 51.4}, "electrons_outside_the_atoms_per_formula_unit": 0.14}, "ground_state": {"method": "r²SCAN", "program": "our DFT code", "energy_above_hull_meV_per_atom": 47, "magnetic_order": "ferromagnetic"}, "notes_on_the_results": {"notes": ["The density has maxima away from the nuclei, whose 0.14 electrons per formula unit belong to no atom."]}, "run_times": {"this_property": ["Our DFT code, r²SCAN single point with Bader charges (4 atoms, 1,296 k-points, spin-polarised): 2.9 min on 4 vCPUs (AMD EPYC)."]}}